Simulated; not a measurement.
{"formula": "Li2MoO4", "space_group": "R-3", "property": "relaxed structure and ground state", "method": {"name": "LDA", "program": "dft", "in_general": "The crystal is relaxed with density functional theory in a plane-wave PAW code, using LDA, the local density approximation, with spin. DFT starts from a learned potential's guess (PET-MAD or PET-OMat) where that lies near the starting structure, and from the starting structure too where the guess goes far. A few collinear magnetic orders are tried wherever a moment survives, and the relaxation keeps the starting symmetry unless such an order lowers it. All this is at 0 K, for perfectly ordered crystals, without zero-point energy, spin–orbit coupling, a Hubbard U or long-range dispersion forces.", "caveats": ["Its PAW files were made for PBE, and in tests two programs' LDA formation energies typically differed by 0.01 eV per atom, and by 0.02 in oxides."]}, "structure": {"cell": {"a": 14.028, "c": 9.359}, "sites": [["Li", "18f", 0.0214, 0.2121, 0.4133], ["Li", "18f", 0.0265, 0.2163, 0.0846], ["Mo", "18f", 0.023, 0.2175, 0.7491], ["O", "18f", 0.0002, 0.3297, 0.7471], ["O", "18f", 0.0915, 0.2164, 0.592], ["O", "18f", 0.0954, 0.2196, 0.9049], ["O", "18f", 0.0977, 0.205, 0.2493]], "relaxed_in": "LDA", "starting_structure": "a measured one from the Crystallography Open Database", "before_relaxation": {"space_group": "R-3", "cell": {"a": 14.318, "c": 9.576}, "sites": [["Li", "18f", 0.0194, 0.2117, 0.4139], ["Li", "18f", 0.0242, 0.2136, 0.0851], ["Mo", "18f", 0.0193, 0.2151, 0.7494], ["O", "18f", 0.0019, 0.3283, 0.7487], ["O", "18f", 0.0875, 0.2138, 0.5965], ["O", "18f", 0.0889, 0.2145, 0.9019], ["O", "18f", 0.0996, 0.2098, 0.2502]]}}, "values": {"volume_Å3_per_atom": 12.66, "density_g_per_cm3": 3.26, "formation_energy_eV_per_atom": -2.392, "band_gap_eV": 4.39, "least_direct_gap_eV": 4.44, "magnetic_order": "none"}, "measured": ["Measured at 150 K: a = 14.318 Å and c = 9.576 Å (Yip et al., Dalton Transactions, 2009; COD 7024042). The relaxed volume is 6.2% smaller. In the measured cell, the relaxed fractional coordinates put every atom within 0.09 Å of its measured place."], "notes_on_the_results": {"notes": ["Relaxed Li₂MoO₄: space group R-3, 42 atoms in the primitive cell, 12.66 Å³ per atom, 3.26 g/cm³", "Neighbours: Li1 and Li2 have 4 O at 1.89 to 1.94 Å [LiO₄ tetrahedron, angles 98 to 117°]. Mo has 4 O (3 at 1.76 and 1 at 1.77 Å) [MoO₄ tetrahedron]. O1, O2, O3 and O4 have 1 Mo at 1.76 to 1.77 Å and 2 Li at 1.89 to 1.94 Å. The shortest Li–Li distance is 3.08 Å and Li–Mo 3.14 Å.", "Formation energy: −2.392 eV per atom, from bcc Li (space group Im-3m), bcc Mo (space group Im-3m) and O₂ molecules.", "Magnetism: no moments survive from a start with parallel spins.", "Band gap (LDA): 4.39 eV, indirect, from a point near k = (0, 0, 0.12) to a point near k = (0.04, 0.96, 0.01). The least direct gap is 4.44 eV, at a point near k = (0.05, 0.82, 0.05). Here k is in the reciprocal axes of the conventional cell."]}, "run_times": {"this_calculation": ["The learned potential PET-MAD, first guess at the structure, which DFT may not use (42 atoms): 11 s on 4 vCPUs (AMD EPYC).", "LDA single point, 2 runs (42 atoms): 14 s (3×3×3 k-mesh, spin-polarised) and 15 s (100 k-points) on 16 vCPUs (Intel Xeon).", "LDA relaxation (42 atoms, 3×3×3 k-mesh, 6 steps): 18 s on 16 vCPUs (Intel Xeon).", "LDA single point with band energies, 3 runs (42 atoms, 3×3×3 k-mesh): from 10 s (bands at 24 k-points) to 13 s (bands at 45 k-points) on 16 vCPUs, summing to 35 s.", "Together these used 23 vCPU-minutes."]}}